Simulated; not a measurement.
{"series": "Si on In in InSb", "what_changes": "the dopant's concentration, and with it the shape of its ordered array", "about": "These values are gathered from the members' own records, and the series may have further members that aren't given here. A pair of members is compared in the methods that have both. The methods disagree on it if two put it in opposite orders, each by more than any stated margin, and it's otherwise too close to tell if one is within that margin. Signs are counted likewise. A percentage is null where the mean size is within the margin. Agreement between methods doesn't show that they're right.", "quantities": [{"quantity": "free electrons for each dopant, with holes negative", "methods_and_checks": ["Plane-wave PAW calculations in VASP 6.6.1 (our patched build) of ordered supercells with the undoped lattice, on r²SCAN's structures (with rVV10 in a layered host), with no spin–orbit coupling. Our own script unfolds their bands onto the host's."], "members": [{"member": "1.56% of the In sites (2.3×10²⁰ cm⁻³)", "r²SCAN": 1.0, "TASK": 1.0, "LAK": 1.0}, {"member": "3.12% of the In sites (4.5×10²⁰ cm⁻³)", "note": "In HSE06, r²SCAN, TASK and LAK its effect on the Fermi level is uncertain. In r²SCAN the gap is inverted.", "HSE06": 1.0, "r²SCAN": 1.0, "TASK": 1.0, "LAK": 1.0}, {"member": "6.25% of the In sites (9.0×10²⁰ cm⁻³)", "note": "In HSE06, r²SCAN, TASK and LAK its effect on the Fermi level is uncertain. In r²SCAN the gap is inverted.", "HSE06": 1.0, "r²SCAN": 1.0, "TASK": 1.0, "LAK": 1.0}], "agreement": {"margin": 0.15, "all methods": {"on_each_member's_sign": {"agree": 3, "disagree": 0}, "on_each_pair's_order": {"agree": 0, "disagree": 0, "too_close_to_tell": 3}}, "TASK against r²SCAN": {"on_each_member's_sign": {"agree": 3, "disagree": 0}, "on_each_pair's_order": {"agree": 0, "disagree": 0, "too_close_to_tell": 3}, "mean_difference": 0.0, "mean_absolute_difference_as_percent_of_the_mean_size": 0.0, "mean_absolute_difference_in_changes_between_members_as_percent_of_their_mean_size": null}, "LAK against r²SCAN": {"on_each_member's_sign": {"agree": 3, "disagree": 0}, "on_each_pair's_order": {"agree": 0, "disagree": 0, "too_close_to_tell": 3}, "mean_difference": 0.0, "mean_absolute_difference_as_percent_of_the_mean_size": 0.0, "mean_absolute_difference_in_changes_between_members_as_percent_of_their_mean_size": null}, "HSE06 against r²SCAN": {"on_each_member's_sign": {"agree": 2, "disagree": 0}, "on_each_pair's_order": {"agree": 0, "disagree": 0, "too_close_to_tell": 1}, "mean_difference": 0.0, "mean_absolute_difference_as_percent_of_the_mean_size": 0.0, "mean_absolute_difference_in_changes_between_members_as_percent_of_their_mean_size": null}}}, {"quantity": "the change in the gap between the host's band edges, at the undoped lattice, in eV", "methods_and_checks": ["Plane-wave PAW calculations in VASP 6.6.1 (our patched build) of ordered supercells with the undoped lattice, on r²SCAN's structures (with rVV10 in a layered host), with no spin–orbit coupling. Our own script unfolds their bands onto the host's. None of these functionals has the carriers' dynamical screening, which narrows a real doped crystal's gap, and only the hybrid has part of their exchange. The gap's narrowing by carriers missed our check: for Si in β-Ga₂O₃ and Zn in GaAs, HSE06 gave only about 12% of that inferred from measurements, and the meta-GGAs about 5%. For 11 isovalent dopants in tetrahedral hosts and In₂O₃, HSE06's change of gap, with the lattice free, always had the measured sign, and a median error of 0.02 eV, or 18% (15 to 34% in the meta-GGAs). It missed our check on the differences between one host's dopants. The array's shape matters. For 147 dopants in two shapes of cell, scaled to one concentration, r²SCAN's change of gap differed by a median of 0.012 eV (28% of it), and for one in ten by over 0.04 eV, or more than its own size. The edges are the host's own, at Γ and at Γ, and each is the mean of any states that the dopant splits, at one k-point of the cell. Its own states, a split-off one or another valley may lie further into the gap."], "members": [{"member": "1.56% of the In sites (2.3×10²⁰ cm⁻³)", "r²SCAN": -0.071, "TASK": -0.071, "LAK": -0.081}, {"member": "3.12% of the In sites (4.5×10²⁰ cm⁻³)", "note": "In HSE06, r²SCAN, TASK and LAK its effect on the Fermi level is uncertain. In r²SCAN the gap is inverted.", "HSE06": -0.132, "r²SCAN": -0.111, "TASK": -0.112, "LAK": -0.124}, {"member": "6.25% of the In sites (9.0×10²⁰ cm⁻³)", "note": "In HSE06, r²SCAN, TASK and LAK its effect on the Fermi level is uncertain. In r²SCAN the gap is inverted.", "HSE06": -0.204, "r²SCAN": -0.161, "TASK": -0.171, "LAK": -0.175}], "agreement": {"margin": 0.01, "all methods": {"on_each_member's_sign": {"agree": 3, "disagree": 0}, "on_each_pair's_order": {"agree": 3, "disagree": 0}}, "TASK against r²SCAN": {"on_each_member's_sign": {"agree": 3, "disagree": 0}, "on_each_pair's_order": {"agree": 3, "disagree": 0}, "mean_difference": -0.00367, "mean_absolute_difference_as_percent_of_the_mean_size": 3.2, "mean_absolute_difference_in_changes_between_members_as_percent_of_their_mean_size": 11.1}, "LAK against r²SCAN": {"on_each_member's_sign": {"agree": 3, "disagree": 0}, "on_each_pair's_order": {"agree": 3, "disagree": 0}, "mean_difference": -0.0123, "mean_absolute_difference_as_percent_of_the_mean_size": 10.8, "mean_absolute_difference_in_changes_between_members_as_percent_of_their_mean_size": 4.4}, "HSE06 against r²SCAN": {"on_each_member's_sign": {"agree": 2, "disagree": 0}, "on_each_pair's_order": {"agree": 1, "disagree": 0}, "mean_difference": -0.032, "mean_absolute_difference_as_percent_of_the_mean_size": 23.5, "mean_absolute_difference_in_changes_between_members_as_percent_of_their_mean_size": 44.0}}}, {"quantity": "the Fermi level's depth into the conduction band, in eV", "methods_and_checks": ["Plane-wave PAW calculations in VASP 6.6.1 (our patched build) of ordered supercells with the undoped lattice, on r²SCAN's structures (with rVV10 in a layered host), with no spin–orbit coupling. Our own script unfolds their bands onto the host's. The rise of the absorption edge, or of the Fermi level over the valence edge, missed our check: for 10 donors in oxides and GaN, HSE06's was always above the measured one, by a median of 0.24 eV, or 82%, and the meta-GGAs' by 0.23 to 0.29 eV. It had the right order in 39 of the 41 pairs of one lab's samples that differ by over 0.05 eV. Between two shapes of cell, for 120 donors and acceptors in r²SCAN, the dopant's effect on the Fermi level differed by a median of 0.006 eV (2% of its depth), and for one in ten by over 0.04 eV (9%). Its effect on the mass differed by under 4% of the mass for nine in ten."], "members": [{"member": "1.56% of the In sites (2.3×10²⁰ cm⁻³)", "r²SCAN": 0.879, "TASK": 0.931, "LAK": 0.807}, {"member": "3.12% of the In sites (4.5×10²⁰ cm⁻³)", "note": "In HSE06, r²SCAN, TASK and LAK its effect on the Fermi level is uncertain. In r²SCAN the gap is inverted.", "HSE06": 1.049, "r²SCAN": 1.004, "TASK": 1.039, "LAK": 0.935}, {"member": "6.25% of the In sites (9.0×10²⁰ cm⁻³)", "note": "In HSE06, r²SCAN, TASK and LAK its effect on the Fermi level is uncertain. In r²SCAN the gap is inverted.", "HSE06": 1.141, "r²SCAN": 1.088, "TASK": 1.132, "LAK": 1.003}], "agreement": {"margin": 0.03, "all methods": {"on_each_member's_sign": {"agree": 3, "disagree": 0}, "on_each_pair's_order": {"agree": 3, "disagree": 0}}, "TASK against r²SCAN": {"on_each_member's_sign": {"agree": 3, "disagree": 0}, "on_each_pair's_order": {"agree": 3, "disagree": 0}, "mean_difference": 0.0437, "mean_absolute_difference_as_percent_of_the_mean_size": 4.4, "mean_absolute_difference_in_changes_between_members_as_percent_of_their_mean_size": 8.1}, "LAK against r²SCAN": {"on_each_member's_sign": {"agree": 3, "disagree": 0}, "on_each_pair's_order": {"agree": 3, "disagree": 0}, "mean_difference": -0.0753, "mean_absolute_difference_as_percent_of_the_mean_size": 7.6, "mean_absolute_difference_in_changes_between_members_as_percent_of_their_mean_size": 7.7}, "HSE06 against r²SCAN": {"on_each_member's_sign": {"agree": 2, "disagree": 0}, "on_each_pair's_order": {"agree": 1, "disagree": 0}, "mean_difference": 0.049, "mean_absolute_difference_as_percent_of_the_mean_size": 4.7, "mean_absolute_difference_in_changes_between_members_as_percent_of_their_mean_size": 9.5}}}, {"quantity": "the electrons' optical mass, in free electron masses", "methods_and_checks": ["Plane-wave PAW calculations in VASP 6.6.1 (our patched build) of ordered supercells with the undoped lattice, on r²SCAN's structures (with rVV10 in a layered host), with no spin–orbit coupling. Our own script unfolds their bands onto the host's. The masses missed our check against measured plasma energies: for 10 pairs of host and dopant, HSE06's median error was 32%, and the meta-GGAs' 19 to 34%. In HSE06, Mo in In₂O₃ got no mass, and counts as a miss. P in Ge was within 1%, Sn in In₂O₃ about 10% too light, C in GaAs 45% too heavy, and Nb in SrTiO₃ 65% too light. Two labs' masses for Al in ZnO themselves differ by a factor of 1.8. Between two shapes of cell, for 120 donors and acceptors in r²SCAN, the dopant's effect on the Fermi level differed by a median of 0.006 eV (2% of its depth), and for one in ten by over 0.04 eV (9%). Its effect on the mass differed by under 4% of the mass for nine in ten."], "members": [{"member": "1.56% of the In sites (2.3×10²⁰ cm⁻³)", "r²SCAN": 0.159, "TASK": 0.175, "LAK": 0.164}, {"member": "3.12% of the In sites (4.5×10²⁰ cm⁻³)", "note": "In HSE06, r²SCAN, TASK and LAK its effect on the Fermi level is uncertain. In r²SCAN the gap is inverted.", "HSE06": 0.171, "r²SCAN": 0.176, "TASK": 0.189, "LAK": 0.184}, {"member": "6.25% of the In sites (9.0×10²⁰ cm⁻³)", "note": "In HSE06, r²SCAN, TASK and LAK its effect on the Fermi level is uncertain. In r²SCAN the gap is inverted.", "HSE06": 0.202, "r²SCAN": 0.207, "TASK": 0.216, "LAK": 0.212}], "agreement": {"margin": 0.02, "all methods": {"on_each_member's_sign": {"agree": 3, "disagree": 0}, "on_each_pair's_order": {"agree": 2, "disagree": 0, "too_close_to_tell": 1}}, "TASK against r²SCAN": {"on_each_member's_sign": {"agree": 3, "disagree": 0}, "on_each_pair's_order": {"agree": 2, "disagree": 0, "too_close_to_tell": 1}, "mean_difference": 0.0127, "mean_absolute_difference_as_percent_of_the_mean_size": 7.0, "mean_absolute_difference_in_changes_between_members_as_percent_of_their_mean_size": 14.6}, "LAK against r²SCAN": {"on_each_member's_sign": {"agree": 3, "disagree": 0}, "on_each_pair's_order": {"agree": 2, "disagree": 0, "too_close_to_tell": 1}, "mean_difference": 0.006, "mean_absolute_difference_as_percent_of_the_mean_size": 3.3, "mean_absolute_difference_in_changes_between_members_as_percent_of_their_mean_size": 6.3}, "HSE06 against r²SCAN": {"on_each_member's_sign": {"agree": 2, "disagree": 0}, "on_each_pair's_order": {"agree": 1, "disagree": 0}, "mean_difference": -0.005, "mean_absolute_difference_as_percent_of_the_mean_size": 2.6, "mean_absolute_difference_in_changes_between_members_as_percent_of_their_mean_size": 0.0}}}, {"quantity": "the electrons' optical mass over that of the undoped host's rigid bands with as many, less one, in %", "methods_and_checks": ["Plane-wave PAW calculations in VASP 6.6.1 (our patched build) of ordered supercells with the undoped lattice, on r²SCAN's structures (with rVV10 in a layered host), with no spin–orbit coupling. Our own script unfolds their bands onto the host's. Between two shapes of cell, for 120 donors and acceptors in r²SCAN, the dopant's effect on the Fermi level differed by a median of 0.006 eV (2% of its depth), and for one in ten by over 0.04 eV (9%). Its effect on the mass differed by under 4% of the mass for nine in ten."], "members": [{"member": "1.56% of the In sites (2.3×10²⁰ cm⁻³)", "r²SCAN": 0.0, "TASK": 1.0, "LAK": 0.0}, {"member": "3.12% of the In sites (4.5×10²⁰ cm⁻³)", "note": "In HSE06, r²SCAN, TASK and LAK its effect on the Fermi level is uncertain. In r²SCAN the gap is inverted.", "HSE06": -3.0, "r²SCAN": -2.0, "TASK": -1.0, "LAK": 0.0}, {"member": "6.25% of the In sites (9.0×10²⁰ cm⁻³)", "note": "In HSE06, r²SCAN, TASK and LAK its effect on the Fermi level is uncertain. In r²SCAN the gap is inverted.", "HSE06": 1.0, "r²SCAN": 2.0, "TASK": 1.0, "LAK": 2.0}], "agreement": {"margin": 8.0, "all methods": {"on_each_member's_sign": {"agree": 0, "disagree": 0, "too_close_to_tell": 3}, "on_each_pair's_order": {"agree": 0, "disagree": 0, "too_close_to_tell": 3}}, "TASK against r²SCAN": {"on_each_member's_sign": {"agree": 0, "disagree": 0, "too_close_to_tell": 3}, "on_each_pair's_order": {"agree": 0, "disagree": 0, "too_close_to_tell": 3}, "mean_difference": 0.333, "mean_absolute_difference_as_percent_of_the_mean_size": null, "mean_absolute_difference_in_changes_between_members_as_percent_of_their_mean_size": null}, "LAK against r²SCAN": {"on_each_member's_sign": {"agree": 0, "disagree": 0, "too_close_to_tell": 3}, "on_each_pair's_order": {"agree": 0, "disagree": 0, "too_close_to_tell": 3}, "mean_difference": 0.667, "mean_absolute_difference_as_percent_of_the_mean_size": null, "mean_absolute_difference_in_changes_between_members_as_percent_of_their_mean_size": null}, "HSE06 against r²SCAN": {"on_each_member's_sign": {"agree": 0, "disagree": 0, "too_close_to_tell": 2}, "on_each_pair's_order": {"agree": 0, "disagree": 0, "too_close_to_tell": 1}, "mean_difference": -1.0, "mean_absolute_difference_as_percent_of_the_mean_size": null, "mean_absolute_difference_in_changes_between_members_as_percent_of_their_mean_size": null}}}, {"quantity": "the rise of the vertical absorption edge with electrons, at the undoped lattice, in eV", "methods_and_checks": ["Plane-wave PAW calculations in VASP 6.6.1 (our patched build) of ordered supercells with the undoped lattice, on r²SCAN's structures (with rVV10 in a layered host), with no spin–orbit coupling. Our own script unfolds their bands onto the host's. None of these functionals has the carriers' dynamical screening, which narrows a real doped crystal's gap, and only the hybrid has part of their exchange. The rise of the absorption edge, or of the Fermi level over the valence edge, missed our check: for 10 donors in oxides and GaN, HSE06's was always above the measured one, by a median of 0.24 eV, or 82%, and the meta-GGAs' by 0.23 to 0.29 eV. It had the right order in 39 of the 41 pairs of one lab's samples that differ by over 0.05 eV."], "members": [{"member": "1.56% of the In sites (2.3×10²⁰ cm⁻³)", "r²SCAN": 0.843, "TASK": 0.911, "LAK": 0.762}, {"member": "3.12% of the In sites (4.5×10²⁰ cm⁻³)", "note": "In HSE06, r²SCAN, TASK and LAK its effect on the Fermi level is uncertain. In r²SCAN the gap is inverted.", "HSE06": 0.969, "r²SCAN": 0.939, "TASK": 0.993, "LAK": 0.856}, {"member": "6.25% of the In sites (9.0×10²⁰ cm⁻³)", "note": "In HSE06, r²SCAN, TASK and LAK its effect on the Fermi level is uncertain. In r²SCAN the gap is inverted.", "HSE06": 1.01, "r²SCAN": 0.992, "TASK": 1.05, "LAK": 0.894}], "agreement": {"margin": 0.03, "all methods": {"on_each_member's_sign": {"agree": 3, "disagree": 0}, "on_each_pair's_order": {"agree": 3, "disagree": 0}}, "TASK against r²SCAN": {"on_each_member's_sign": {"agree": 3, "disagree": 0}, "on_each_pair's_order": {"agree": 3, "disagree": 0}, "mean_difference": 0.06, "mean_absolute_difference_as_percent_of_the_mean_size": 6.5, "mean_absolute_difference_in_changes_between_members_as_percent_of_their_mean_size": 9.4}, "LAK against r²SCAN": {"on_each_member's_sign": {"agree": 3, "disagree": 0}, "on_each_pair's_order": {"agree": 3, "disagree": 0}, "mean_difference": -0.0873, "mean_absolute_difference_as_percent_of_the_mean_size": 9.4, "mean_absolute_difference_in_changes_between_members_as_percent_of_their_mean_size": 11.4}, "HSE06 against r²SCAN": {"on_each_member's_sign": {"agree": 2, "disagree": 0}, "on_each_pair's_order": {"agree": 1, "disagree": 0}, "mean_difference": 0.024, "mean_absolute_difference_as_percent_of_the_mean_size": 2.5, "mean_absolute_difference_in_changes_between_members_as_percent_of_their_mean_size": 22.6}}}, {"quantity": "the change in the gap once the lattice is free, in eV", "methods_and_checks": ["Plane-wave PAW calculations in VASP 6.6.1 (our patched build) of ordered supercells with the undoped lattice, on r²SCAN's structures (with rVV10 in a layered host), with no spin–orbit coupling. Our own script unfolds their bands onto the host's. None of these functionals has the carriers' dynamical screening, which narrows a real doped crystal's gap, and only the hybrid has part of their exchange. The gap's narrowing by carriers missed our check: for Si in β-Ga₂O₃ and Zn in GaAs, HSE06 gave only about 12% of that inferred from measurements, and the meta-GGAs about 5%. For 11 isovalent dopants in tetrahedral hosts and In₂O₃, HSE06's change of gap, with the lattice free, always had the measured sign, and a median error of 0.02 eV, or 18% (15 to 34% in the meta-GGAs). It missed our check on the differences between one host's dopants. The array's shape matters. For 147 dopants in two shapes of cell, scaled to one concentration, r²SCAN's change of gap differed by a median of 0.012 eV (28% of it), and for one in ten by over 0.04 eV, or more than its own size. The edges are the host's own, at Γ and at Γ, and each is the mean of any states that the dopant splits, at one k-point of the cell. Its own states, a split-off one or another valley may lie further into the gap. To that is added the undoped host's change of gap, in r²SCAN, under the strain that would free the doped cell."], "members": [{"member": "3.12% of the In sites (4.5×10²⁰ cm⁻³)", "note": "In HSE06, r²SCAN, TASK and LAK its effect on the Fermi level is uncertain. In r²SCAN the gap is inverted.", "HSE06": -0.114, "r²SCAN": -0.092, "TASK": -0.093, "LAK": -0.106}, {"member": "6.25% of the In sites (9.0×10²⁰ cm⁻³)", "note": "In HSE06, r²SCAN, TASK and LAK its effect on the Fermi level is uncertain. In r²SCAN the gap is inverted.", "HSE06": -0.163, "r²SCAN": -0.121, "TASK": -0.131, "LAK": -0.135}], "agreement": {"margin": 0.01, "all methods": {"on_each_member's_sign": {"agree": 2, "disagree": 0}, "on_each_pair's_order": {"agree": 1, "disagree": 0}}, "r²SCAN against HSE06": {"on_each_member's_sign": {"agree": 2, "disagree": 0}, "on_each_pair's_order": {"agree": 1, "disagree": 0}, "mean_difference": 0.032, "mean_absolute_difference_as_percent_of_the_mean_size": 23.1, "mean_absolute_difference_in_changes_between_members_as_percent_of_their_mean_size": 40.8}, "TASK against HSE06": {"on_each_member's_sign": {"agree": 2, "disagree": 0}, "on_each_pair's_order": {"agree": 1, "disagree": 0}, "mean_difference": 0.0265, "mean_absolute_difference_as_percent_of_the_mean_size": 19.1, "mean_absolute_difference_in_changes_between_members_as_percent_of_their_mean_size": 22.4}, "LAK against HSE06": {"on_each_member's_sign": {"agree": 2, "disagree": 0}, "on_each_pair's_order": {"agree": 1, "disagree": 0}, "mean_difference": 0.018, "mean_absolute_difference_as_percent_of_the_mean_size": 13.0, "mean_absolute_difference_in_changes_between_members_as_percent_of_their_mean_size": 40.8}}}, {"quantity": "the lattice's mean linear strain over the dopants' density, in Å³", "methods_and_checks": ["r²SCAN in VASP 6.6.1 (our patched build): the stress of an ordered supercell, relaxed at the undoped lattice, over the host's stiffness. Against measured lattices, for 17 dopants in Si, Ge, diamond, GaAs, GaSb and two oxides, the median error in the strain over the dopants' density was 0.25 Å³, or 9%, with every sign right, which passed our check. In those oxides, Nb's in SrTiO₃ was 1% too large, and Sn's in In₂O₃ 37% too small. It has no layered host. "], "members": [{"member": "3.12% of the In sites (4.5×10²⁰ cm⁻³)", "note": "In HSE06, r²SCAN, TASK and LAK its effect on the Fermi level is uncertain. In r²SCAN the gap is inverted.", "r²SCAN": -2.27}, {"member": "6.25% of the In sites (9.0×10²⁰ cm⁻³)", "note": "In HSE06, r²SCAN, TASK and LAK its effect on the Fermi level is uncertain. In r²SCAN the gap is inverted.", "r²SCAN": -2.45}]}]}